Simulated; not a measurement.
{"formula": "V2Sb(PO4)3", "space_group": "C2/c", "property": "dielectric response", "method": {"name": "r²SCAN+U (U = 1 eV on V) finite displacements for the vibrations and the Born charges, by forces and Berry phases, and HSE06 perturbation theory for the electronic permittivity, at 0 K, in its magnetic order", "program": "dft", "known_error": "In our tests of this method on magnetic insulators in which HSE06 gave a value, most of them with a U, the electronic permittivity was typically 5% from the measured one (12 crystals, whose mean errors reached 10%), and the static one typically 7% (15, many measured at room temperature, whose mean errors reached 21%)."}, "notes": ["Perturbation theory here doesn't take r²SCAN with spin, so the electronic permittivity is HSE06's, on the same structure.", "The indices and the reflectance, at normal incidence, hold well below the gap and above the vibrations, and the polarisability is by Clausius and Mossotti's relation. A single permittivity is a mean over directions, and the single index and the reflectance follow from the mean electronic permittivity. The principal indices are listed lowest first, and the birefringence is their spread.", "Tensors have x along a and y in the plane of a and b, and a Born tensor is that of the atom at its site's listed position, with a row for each direction of the field. An element's sites are numbered in the structure's order.", "The listed frequencies are harmonic, at Γ and transverse, with each degenerate set given once, and a negative one is imaginary. Stability away from Γ wasn't calculated.", "The values leave out spin–orbit coupling.", "The remaining notes are on the crystal's structure and ground state.", "In our tests on oxides, the gap in r²SCAN with a U missed measured ones by 0.5 eV on average, and was about as often too wide as too narrow.", "r²SCAN+U can choose the wrong magnetic order, or give one to a crystal that really has none.", "With a U, an order of the d orbitals can distort a crystal far more than it really does."], "caution": "Some of these results are doubtful; see the notes after them.", "values": {"static_permittivity": null, "electronic_permittivity": 3.47, "ionic_permittivity": null, "refractive_index": 1.86, "principal_refractive_indices": [1.821, 1.833, 1.936], "birefringence": 0.114, "reflectance_below_the_gap": 0.091, "electronic_polarisability_Å3_per_formula_unit": 25.0, "static_permittivity_tensor": null, "electronic_permittivity_tensor": [[3.32, 0, 0.04], [0, 3.36, 0], [0.04, 0, 3.74]], "born_charges_e": [{"site": "V", "mean": 3.9, "tensor": [[3.67, -0.19, 0.24], [-0.29, 3.74, 0.12], [0.29, 0.15, 4.29]]}, {"site": "Sb", "mean": 4.89, "tensor": [[3.71, -0.01, 0.11], [0.27, 3.76, 0.12], [0.04, 0, 7.19]]}, {"site": "P1", "mean": 4.56, "tensor": [[4.75, 0, -0.25], [0, 5.09, 0], [0.8, 0, 3.84]]}, {"site": "P2", "mean": 4.41, "tensor": [[4.86, 0.03, 0.31], [0.1, 4.8, 0.13], [-0.29, 0.66, 3.59]]}, {"site": "O1", "mean": -2.1, "tensor": [[-2.36, -0.75, -1.38], [-0.75, -1.58, -0.86], [-1.05, -0.78, -2.36]]}, {"site": "O2", "mean": -2.11, "tensor": [[-1.14, 0.05, 0.06], [0.08, -2.8, -1.6], [-0.09, -1.32, -2.39]]}, {"site": "O3", "mean": -2.27, "tensor": [[-2.71, -1.37, -0.57], [-1.47, -1.99, -0.47], [-0.58, -0.35, -2.1]]}, {"site": "O4", "mean": -1.96, "tensor": [[-2.23, -0.63, 1.12], [-0.63, -1.43, 0.61], [1.09, 0.47, -2.23]]}, {"site": "O5", "mean": -2.3, "tensor": [[-0.96, 0.33, -0.15], [0.36, -3.77, 0.61], [-0.03, 0.46, -2.16]]}, {"site": "O6", "mean": -2.3, "tensor": [[-3.34, 1.07, 0.43], [1.03, -1.41, -0.24], [0.25, -0.24, -2.16]]}], "infrared_active_frequencies_cm-1": [-71, 52, 76, 83, 88, 92, 98, 103, 112, 118, 129, 142, 167, 172, 183, 204, 208, 235, 238, 242, 247, 289, 290, 334, 335, 362, 368, 376, 389, 404, 410, 414, 437, 518, 531, 536, 536, 543, 547, 626, 645, 648, 869, 899, 935, 940, 949, 996, 1036, 1047, 1078, 1104, 1162, 1198], "permittivity_that_each_adds": null, "other_optical_frequencies_cm-1": [73, 83, 92, 161, 167, 171, 174, 184, 187, 199, 202, 220, 223, 229, 235, 246, 248, 290, 315, 319, 323, 351, 354, 384, 419, 427, 428, 452, 462, 490, 522, 523, 541, 554, 557, 561, 637, 647, 684, 909, 930, 944, 952, 1009, 1028, 1040, 1047, 1071, 1096, 1120, 1218], "highest_polar_longitudinal_frequency_cm-1": 1289}, "structure": {"cell": {"a": 14.891, "b": 8.585, "c": 8.84, "beta": 124.84}, "sites": [["V", "8f", 0.1029, 0.249, 0.5612], ["Sb", "4c", 0.25, 0.25, 0], ["P", "4e", 0, 0.9611, 0.25], ["P", "8f", 0.1445, 0.3948, 0.2492], ["O", "8f", 0.0413, 0.3418, 0.0692], ["O", "8f", 0.0603, 0.0551, 0.4266], ["O", "8f", 0.0871, 0.146, 0.7587], ["O", "8f", 0.152, 0.3542, 0.4215], ["O", "8f", 0.1584, 0.4246, 0.7521], ["O", "8f", 0.2405, 0.3224, 0.2481]], "relaxed_in": "r²SCAN+U (U = 1 eV on V)", "starting_structure": "a calculated one from the Materials Project"}, "ground_state": {"method": "r²SCAN+U", "program": "dft", "energy_above_hull_meV_per_atom": 59, "magnetic_order": "antiferromagnetic"}, "notes_on_the_results": {"notes": ["The static permittivity is too unsure to count as a result. A vibration at Γ is imaginary, at 71i cm⁻¹, so in r²SCAN+U the crystal would distort, unless zero-point motion or heat holds it. The ions' response holds only at a minimum. Moving the atoms along the vibration at 71i cm⁻¹ would lower the space group to Cc. From the electrons and the real vibrations alone, the static permittivity would be 14.9 along b, and from 7.13 to 13.0 in the plane of a and c, with a mean of 11.7. That leaves out a polar vibration that came out imaginary or at zero, so a real crystal's value may be far higher for a field along that vibration's dipole.", "The lowest optical vibration's kinetic energy is 64% Sb and 29% O, and the highest one's 62% O and 38% P.", "The structure's symmetry forbids piezoelectricity.", "For comparison, the crystal was relaxed again and calculated wholly in PBEsol, with a U of 2.4 eV on V. Its volume there is the same. Its gap on the k-mesh is then 1.51 eV. That gives a mean electronic permittivity of 4.06 and a static one of 37.4, with the lowest vibration at 54 cm⁻¹. That relaxation, and any run in PBEsol with phonons or Berry phases, count in this record's times, but not in its values.", "The remaining notes are on the crystal's structure and ground state.", "The crystal's relaxation began in space group R-3c with 36 atoms in the primitive cell, and didn't keep that symmetry."]}, "run_times": {"this_property": ["r²SCAN+U finite-difference Γ-point phonons with their ground state (36 atoms, 36 k-points, spin-polarised): 2.5 h on 16 vCPUs (Intel Xeon).", "r²SCAN+U single point with Berry-phase polarisation, 55 runs (36 atoms, 4×4×4 k-mesh, spin-polarised): 30 s to 5.0 min each on 16 vCPUs, summing to 94 min.", "HSE06 single point (36 atoms, 2×2×2 k-mesh, spin-polarised): 4.4 min on 16 vCPUs (AMD EPYC).", "HSE06 DFPT permittivity and Born charges with their ground state (36 atoms, 2×2×2 k-mesh, further k-points of its own for the field's response, spin-polarised): 4.1 min on 32 vCPUs (AMD EPYC).", "PBEsol+U single point, 2 runs (36 atoms, 3×3×3 k-mesh, spin-polarised): 30 to 62 s each on 16 vCPUs (Intel Xeon).", "PBEsol+U search for the lowest filling of the orbitals (36 atoms, 9 k-points, spin-polarised, light settings): 2.6 min on 4 vCPUs (Intel Xeon).", "PBEsol+U relaxation, 2 runs (36 atoms, spin-polarised): 34 s (3×3×3 k-mesh, 8 steps) and 40 s (100 k-points, 2 steps) on 16 vCPUs (AMD EPYC).", "PBEsol+U single point with band energies, 3 runs (36 atoms, 100 k-points, spin-polarised): from 51 s (bands at 15 k-points) to 97 s (bands at 74 k-points) on 16 vCPUs, summing to 3.9 min.", "PBEsol+U DFPT Γ-point phonons, permittivity and Born charges with their ground state (36 atoms, 36 k-points, 48-point k-mesh for the field's response in a reduced basis, spin-polarised): 4.1 h on 16 vCPUs (Intel Xeon).", "Together these used 136 vCPU-hours."]}}